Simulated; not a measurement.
{"formula": "AgHg2AlSe4", "space_group": "I-42m", "property": "shifts of the vibrations at Γ with pressure", "method": {"name": "harmonic modes at Γ, from force constants by displacements in r²SCAN+rVV10, in cells with 2% less and more volume, with the shape and atoms relaxed", "program": "The DFT code, with our own scripts for the modes and their slopes", "known_error": "In our tests on 14 insulators without moments, half of 62 measured slopes, all under 10 cm⁻¹ per GPa, were met within 0.4, and nine in ten within 1.1."}, "notes": ["A Grüneisen parameter is −d ln ν/d ln V, and a slope is that times the frequency over the bulk modulus, both at zero pressure and 0 K.", "Under 50 cm⁻¹ neither a Grüneisen parameter nor a slope counts as a value, since a small error in the forces can change them much.", "In our tests, two codes' Grüneisen parameters differed by up to 0.15 for lines above 170 cm⁻¹, and mostly by up to 0.4 for those from 90 to 150, and none under 90 was compared. For a line near 90 cm⁻¹ that pressure softens fast, they were −5.9 and −4.4.", "Polar modes are taken at their transverse frequencies.", "Wavevectors q are in the reciprocal axes of the conventional cell.", "The values leave out spin–orbit coupling.", "The remaining notes are on the crystal's structure and ground state.", "r²SCAN+rVV10 puts Cu's and Ag's filled d levels too high, so such a compound's gap is typically 0.6 to 1.1 eV too narrow, and can close."], "caution": "Some of these results are doubtful; see the notes after them.", "values": {"highest_mode_slope_cm-1_per_GPa": 8.7, "highest_mode_gruneisen_parameter": 1.43, "least_gruneisen_parameter_of_modes_from_50_cm-1": -0.3, "modes": [{"frequency_cm-1": 13, "symmetry": "E", "allowed_in": "Raman and infrared", "gruneisen_parameter": null, "slope_cm-1_per_GPa": null, "kinetic_energy_and_motion": "Hg 37%, Ag 36%, Se 26%"}, {"frequency_cm-1": 21, "symmetry": "B1", "allowed_in": "Raman", "gruneisen_parameter": null, "slope_cm-1_per_GPa": null, "kinetic_energy_and_motion": "Hg 89%"}, {"frequency_cm-1": 46, "symmetry": "E", "allowed_in": "Raman and infrared", "gruneisen_parameter": null, "slope_cm-1_per_GPa": null, "kinetic_energy_and_motion": "Hg 73%, Se 21%"}, {"frequency_cm-1": 54, "symmetry": "B2", "allowed_in": "Raman and infrared", "gruneisen_parameter": -0.3, "slope_cm-1_per_GPa": -0.3, "kinetic_energy_and_motion": "Ag 72%, Se 16%"}, {"frequency_cm-1": 112, "symmetry": "E", "allowed_in": "Raman and infrared", "gruneisen_parameter": 2.4, "slope_cm-1_per_GPa": 4.7, "kinetic_energy_and_motion": "Se 37%, Ag 36%, Hg 22%"}, {"frequency_cm-1": 119, "symmetry": "B2", "allowed_in": "Raman and infrared", "gruneisen_parameter": 1.7, "slope_cm-1_per_GPa": 3.5, "kinetic_energy_and_motion": "Se 50%, Hg 46%"}, {"frequency_cm-1": 156, "symmetry": "B2", "allowed_in": "Raman and infrared", "gruneisen_parameter": 1.3, "slope_cm-1_per_GPa": 3.5, "kinetic_energy_and_motion": "Se 79%, Ag 15%"}, {"frequency_cm-1": 158, "symmetry": "A1", "allowed_in": "Raman", "gruneisen_parameter": 1.5, "slope_cm-1_per_GPa": 4.2, "kinetic_energy_and_motion": "Se 100%"}, {"frequency_cm-1": 163, "symmetry": "A2", "allowed_in": "neither Raman nor infrared", "gruneisen_parameter": 1.6, "slope_cm-1_per_GPa": 4.5, "kinetic_energy_and_motion": "Se 100%"}, {"frequency_cm-1": 163, "symmetry": "E", "allowed_in": "Raman and infrared", "gruneisen_parameter": 2.2, "slope_cm-1_per_GPa": 6.2, "kinetic_energy_and_motion": "Se 77%"}, {"frequency_cm-1": 168, "symmetry": "E", "allowed_in": "Raman and infrared", "gruneisen_parameter": 1.3, "slope_cm-1_per_GPa": 3.9, "kinetic_energy_and_motion": "Se 84%"}, {"frequency_cm-1": 188, "symmetry": "B1", "allowed_in": "Raman", "gruneisen_parameter": 1.59, "slope_cm-1_per_GPa": 5.2, "kinetic_energy_and_motion": "Se 89%"}, {"frequency_cm-1": 202, "symmetry": "A1", "allowed_in": "Raman", "gruneisen_parameter": 1.25, "slope_cm-1_per_GPa": 4.4, "kinetic_energy_and_motion": "Se 100%"}, {"frequency_cm-1": 333, "symmetry": "B2", "allowed_in": "Raman and infrared", "gruneisen_parameter": 1.2, "slope_cm-1_per_GPa": 7.0, "kinetic_energy_and_motion": "Al 82%, Se 18%; stretches Al–Se"}, {"frequency_cm-1": 349, "symmetry": "E", "allowed_in": "Raman and infrared", "gruneisen_parameter": 1.43, "slope_cm-1_per_GPa": 8.7, "kinetic_energy_and_motion": "Al 82%, Se 18%; stretches Al–Se"}], "bulk_modulus_GPa": 57, "percent_change_of_axes_for_1_percent_of_volume": {"a": 0.27, "c": 0.45}}, "structure": {"cell": {"a": 6.065, "c": 11.549}, "sites": [["Ag", "2a", 0, 0, 0], ["Hg", "4d", 0, 0.5, 0.25], ["Al", "2b", 0, 0, 0.5], ["Se", "8i", 0.233, 0.233, 0.3857]], "relaxed_in": "r²SCAN+rVV10", "starting_structure": "a calculated one from the Alexandria database"}, "ground_state": {"method": "r²SCAN+rVV10", "program": "dft", "energy_above_hull_meV_per_atom": 17, "magnetic_order": "none"}, "notes_on_the_results": {"notes": ["The line at 13 cm⁻¹ would turn imaginary within the range of volume, so its slope holds only close to the relaxed crystal.", "The lowest frequency is too near zero to tell whether the crystal would distort, since for such a vibration a real one under 20 cm⁻¹ can't be told from an imaginary one.", "Its harmonic spectrum, by frozen waves, leaves it unsettled whether any mode is imaginary. The lowest came out at 3i cm⁻¹ at the zone-boundary point q = (0, 0, 1)."]}, "run_times": {"this_property": ["r²SCAN+rVV10 relaxation in a fixed cell, 3 runs (8 atoms, 200 k-points): from 19 s (1 step) to 2.0 min (3 steps) on 4 vCPUs, summing to 3.1 min.", "r²SCAN+rVV10 relaxation in a fixed cell, 4 runs (8 atoms, 200 k-points, 2 steps): 10 to 15 s each on 16 vCPUs (Intel Xeon), summing to 53 s.", "r²SCAN+rVV10 finite-difference Γ-point phonons with their ground state, 4 runs (8 atoms): from 77 s (200 k-points) to 5.7 min (800 k-points) on 16 vCPUs (Intel Xeon), summing to 17 min.", "Together these used 4.9 vCPU-hours."]}}